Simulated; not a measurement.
{"material": "amorphous SiO₂/largely crystalline HfO₂ with an oxide layer of Zr, at 10.9×10¹⁴ cations/cm²", "family": "thinner and thicker dipole layers between amorphous silica and largely crystalline hafnia", "design": {"dopant": "Zr", "codopant": null, "share": 50, "cations": 12}, "added_cations_1e14_per_cm2": {"Zr": 10.88}, "method": "Learned potentials made this structure. NEP89 quenched the two films, and PET-MAD relaxed them, and then, with every mass set to 25 u, melted the middle of the stack at 5000 K, held it at 3200 K for 4.5 ps, cooled it to 1400 K in 9 ps and then to 100 K, and relaxed it. r²SCAN at 500 eV (PAW, Γ point, dipole correction) then relaxed it for up to 12 steps, towards 0.12 eV/Å. Atoms tagged 0 stayed where the potentials put them, and those tagged 2 moved as one body. The undoped stacks' and crystalline oxides' values were calculated beforehand in the DFT code, with the same PAW files. A threshold shift is the vacuum step of a blank, which is the same stack with a layer of HfO₂, less this stack's. The blank's layer has as many cations as this one. What HSE06 adds to the blank is taken from a blank with eight. No cell was tested for whether bonds still join the silica to the hafnia.", "check_against_measurements": "At this dose the method failed its check. With La, Al and Y, mean shifts from the blank were 0.37 V off, where predicting no shift gives 0.29, though the three came out in the measured order. From the stack with no layer, which wasn't the check's zero, they were 0.20 V off. The measured values were interpolated or scaled from other doses, and the other elements and quantities are unchecked at this one. No measured shift was compared for Zr.", "limits": "There is no silicon channel, gate metal or fixed charge, and the layer was put at the interface by hand. The potentials have no explicit long-range electrostatics. PET-MAD's energies favour large dipoles more than r²SCAN's do, so it probably exaggerates differences between layers. The slab's free faces can set its gap. The melt's height is fixed by an assumed volume for each oxide, which the added thickness mostly repeats.", "note": "This is one small glass. Its step scatters from glass to glass by 0.6 to 1.2 V, depending on the layer, so only the mean of many is a prediction. A state's shares are as the DFT code divides it among the atoms, and another division would give other shares.", "zero_of_the_shifts": "The blank only adds HfO₂ to HfO₂, which should shift nothing, yet its vacuum step lies 0.41 ± 0.05 V from that of the stack with no layer, for an unknown cause. So the zero of these shifts is unsure by about that much, and those from the blank were mostly more negative than the measured ones. This layer's mean shift is negative from the blank and positive from the stack with no layer, so the calculation doesn't show which way it moves a threshold.", "threshold_shift_of_all_cells_V": {"mean": -0.118, "standard_error": 0.066, "cells": 128, "mean_from_the_stack_with_no_layer": 0.292}, "r2SCAN": {"vacuum_step_hafnia_less_silica_eV": -1.379, "slab_gap_eV": 4.155, "highest_filled_state_shares": {"O": 0.93, "Si": 0.01, "Hf": 0.0, "Zr": 0.06}, "lowest_empty_state_shares": {"O": 0.37, "Si": 0.0, "Hf": 0.03, "Zr": 0.6}, "threshold_shift_V": 0.33, "largest_force_left_eV_per_angstrom": 0.08, "dopants": {"Zr": {"effective_coordination_number": 5.18, "oxygen_bond_angstrom": 2.076, "share_of_its_oxygens_on_Si": 0.39, "share_of_its_oxygens_on_Hf": 0.32}}, "Si_O_Si_bridges": 41, "oxygens_on_one_Si": 15, "O_O_bonds": 0}, "structure_from_the_learned_potentials": {"cell_angstrom": [10.5, 10.5, 30.0], "elements": "O O Si O O Si O O O O Si Si O Si O O Si Si Si O Si O O O Si Si O O O O Si Si O O O O Si O O O O O Si O Si Si O Si O O O O Si O O O O O O O O Si O Si Si Si O O Si O O O O O Hf O O O O O O Hf Hf Hf Hf O Hf Hf O O O O O O O Hf O Hf O O O O O O Hf O Hf Hf O O Hf O Hf O O O O O Hf Hf Hf O O Hf O O O Hf O O O Hf Hf O O Hf O O O O Hf Hf O O O Zr Zr Zr Zr O O O O O O O O O O O Zr O O O Zr Zr Zr O Zr O O Zr O O O O O O Zr Zr", "tags": "100111001101111001110010100101000110100000010100001100010110011111110101211221212111122111112222212112211222112221221111111122221112212212112222111111111111111111111111111111111111", "positions_angstrom": [[8.486, 3.771, 12.054], [4.109, 6.675, 7.183], [1.584, 4.051, 7.706], [8.464, 7.466, 11.39], [9.902, 5.428, 10.583], [9.398, 3.889, 10.743], [2.352, 7.379, 5.43], [8.678, 5.124, 7.323], [0.277, 7.779, 9.75], [8.623, 3.484, 9.381], [1.629, 8.667, 6.15], [10.028, 6.998, 10.922], [2.239, 1.217, 12.241], [1.757, 8.409, 9.41], [5.627, 7.499, 10.948], [1.655, 8.47, 7.776], [7.398, 9.168, 8.239], [2.918, 0.004, 11.333], [7.018, 8.374, 11.127], [9.381, 4.068, 15.903], [3.836, 0.393, 6.008], [2.869, 3.189, 7.238], [4.158, 0.521, 10.345], [0.127, 3.354, 7.542], [1.716, 3.294, 10.426], [7.943, 5.652, 5.959], [7.91, 9.407, 5.139], [3.364, 9.449, 12.49], [6.96, 10.434, 7.319], [4.259, 5.276, 10.403], [5.672, 6.67, 7.602], [6.789, 10.482, 5.698], [5.194, 10.15, 5.458], [1.863, 9.795, 10.273], [3.067, 7.552, 9.892], [5.534, 3.272, 6.364], [2.212, 1.75, 13.797], [0.074, 8.82, 5.662], [6.182, 8.06, 8.298], [6.534, 6.389, 6.271], [7.602, 4.289, 5.087], [2.514, 9.981, 5.756], [3.943, 3.288, 6.008], [2.374, 2.037, 9.602], [9.007, 8.393, 5.865], [4.101, 6.796, 10.919], [3.984, 0.674, 7.613], [2.973, 6.073, 6.177], [8.116, 2.613, 6.99], [3.692, 1.853, 5.254], [7.343, 1.513, 12.406], [1.716, 4.437, 9.264], [9.042, 3.619, 7.837], [3.614, 4.779, 5.354], [7.008, 1.477, 5.054], [6.232, 3.721, 10.965], [8.846, 6.849, 5.312], [0.177, 2.91, 10.825], [6.504, 4.278, 19.137], [8.65, 8.45, 7.463], [5.913, 5.393, 8.571], [3.856, 1.539, 9.069], [6.815, 9.216, 12.479], [3.976, 4.631, 17.262], [7.01, 3.116, 12.279], [5.349, 4.303, 9.723], [9.253, 9.315, 13.818], [4.796, 2.893, 9.071], [7.038, 2.917, 5.824], [7.521, 9.334, 9.863], [1.665, 5.462, 6.928], [6.272, 3.468, 13.681], [0.511, 6.037, 24.94], [10.037, 5.258, 13.651], [2.636, 4.323, 20.817], [8.151, 7.778, 22.931], [5.431, 0.783, 23.126], [4.075, 2.65, 21.15], [8.196, 2.526, 24.886], [1.549, 6.085, 21.162], [0.506, 2.537, 24.945], [5.228, 9.566, 19.658], [2.656, 7.792, 20.816], [0.078, 6.058, 19.699], [5.321, 6.157, 19.544], [0.504, 9.54, 24.946], [6.904, 4.277, 24.513], [7.843, 7.814, 20.865], [1.858, 8.68, 15.422], [1.083, 2.576, 17.394], [2.523, 5.358, 17.063], [6.79, 6.028, 20.991], [8.151, 4.275, 22.928], [8.196, 9.523, 24.892], [5.43, 4.282, 23.123], [1.653, 7.788, 24.517], [0.181, 0.785, 23.129], [2.525, 0.789, 20.822], [2.901, 7.794, 22.93], [3.929, 0.74, 19.365], [6.903, 2.758, 16.714], [8.151, 0.774, 22.933], [5.43, 7.786, 23.125], [6.712, 2.418, 20.799], [5.137, 2.536, 19.368], [0.179, 7.787, 23.13], [4.315, 2.533, 23.412], [6.902, 7.778, 24.516], [10.44, 9.144, 17.366], [3.908, 4.453, 19.166], [1.651, 0.787, 24.52], [8.2, 6.022, 24.886], [9.567, 2.532, 23.414], [6.338, 0.766, 18.795], [5.754, 2.531, 24.94], [2.947, 9.539, 24.89], [1.548, 2.567, 20.961], [1.521, 9.487, 21.022], [7.82, 4.201, 20.807], [0.053, 9.471, 19.504], [0.2, 2.64, 19.248], [9.265, 2.452, 21.078], [8.805, 0.074, 19.042], [7.948, 0.761, 20.741], [2.902, 4.286, 22.927], [2.952, 6.038, 24.881], [2.949, 2.541, 24.889], [9.569, 6.032, 23.414], [7.76, 9.32, 16.637], [9.308, 9.507, 21.274], [1.182, 4.402, 19.363], [9.565, 9.534, 23.418], [6.9, 0.778, 24.517], [4.047, 9.534, 21.308], [5.758, 6.031, 24.937], [4.319, 6.034, 23.408], [9.285, 6.065, 21.307], [0.181, 4.282, 23.129], [1.293, 7.714, 19.184], [6.71, 9.625, 21.04], [1.656, 4.285, 24.515], [4.314, 9.535, 23.416], [5.754, 9.531, 24.944], [2.902, 0.792, 22.934], [9.134, 4.467, 19.279], [3.145, 8.042, 13.911], [8.695, 7.732, 17.31], [9.12, 6.998, 13.707], [7.781, 0.826, 17.203], [4.039, 7.892, 19.323], [6.432, 0.773, 15.191], [9.923, 7.514, 15.505], [3.366, 6.662, 12.379], [0.983, 0.746, 19.359], [5.027, 5.921, 17.509], [4.392, 3.005, 17.323], [4.726, 7.775, 15.002], [2.303, 4.006, 11.736], [1.412, 3.19, 14.125], [4.087, 6.052, 21.232], [7.572, 0.063, 13.712], [0.389, 7.151, 12.289], [4.634, 4.626, 15.537], [9.172, 7.737, 19.332], [0.114, 2.561, 15.774], [5.333, 2.599, 15.264], [1.408, 5.186, 13.114], [6.534, 7.881, 19.197], [5.858, 6.256, 15.505], [3.696, 1.833, 14.413], [7.514, 6.131, 16.834], [1.34, 6.873, 16.559], [1.209, 0.799, 14.705], [2.03, 6.31, 14.64], [10.284, 6.187, 17.602], [9.05, 2.306, 17.958], [9.261, 0.921, 15.608], [7.262, 6.549, 14.117], [8.164, 4.167, 17.417], [0.023, 9.698, 15.382]]}, "structure_after_r2SCAN": {"cell_angstrom": [10.5, 10.5, 30.0], "elements": "O O Si O O Si O O O O Si Si O Si O O Si Si Si O Si O O O Si Si O O O O Si Si O O O O Si O O O O O Si O Si Si O Si O O O O Si O O O O O O O O Si O Si Si Si O O Si O O O O O Hf O O O O O O Hf Hf Hf Hf O Hf Hf O O O O O O O Hf O Hf O O O O O O Hf O Hf Hf O O Hf O Hf O O O O O Hf Hf Hf O O Hf O O O Hf O O O Hf Hf O O Hf O O O O Hf Hf O O O Zr Zr Zr Zr O O O O O O O O O O O Zr O O O Zr Zr Zr O Zr O O Zr O O O O O O Zr Zr", "tags": "100111001101111001110010100101000110100000010100001100010110011111110101211221212111122111112222212112211222112221221111111122221112212212112222111111111111111111111111111111111111", "positions_angstrom": [[8.526, 3.912, 12.017], [4.109, 6.675, 7.183], [1.584, 4.051, 7.706], [8.489, 7.497, 11.282], [9.835, 5.476, 10.341], [9.428, 3.946, 10.694], [2.352, 7.379, 5.43], [8.678, 5.124, 7.323], [0.258, 7.864, 9.647], [8.652, 3.408, 9.379], [1.629, 8.667, 6.15], [10.016, 7.017, 10.756], [2.277, 1.254, 12.074], [1.765, 8.441, 9.383], [5.653, 7.551, 10.928], [1.655, 8.47, 7.776], [7.398, 9.168, 8.239], [2.972, 0.02, 11.23], [7.052, 8.415, 11.099], [9.254, 3.991, 15.498], [3.836, 0.393, 6.008], [2.869, 3.189, 7.238], [4.214, 0.538, 10.275], [0.127, 3.354, 7.542], [1.783, 3.304, 10.409], [7.943, 5.652, 5.959], [7.91, 9.407, 5.139], [3.437, 9.482, 12.376], [6.96, 10.434, 7.319], [4.277, 5.335, 10.359], [5.672, 6.67, 7.602], [6.789, 10.482, 5.698], [5.194, 10.15, 5.458], [1.884, 9.838, 10.204], [3.073, 7.59, 9.865], [5.534, 3.272, 6.364], [2.325, 1.767, 13.621], [0.074, 8.82, 5.662], [6.182, 8.06, 8.298], [6.534, 6.389, 6.271], [7.602, 4.289, 5.087], [2.514, 9.981, 5.756], [3.943, 3.288, 6.008], [2.381, 2.043, 9.546], [9.007, 8.393, 5.865], [4.14, 6.852, 10.859], [3.984, 0.674, 7.613], [2.973, 6.073, 6.177], [8.116, 2.613, 6.99], [3.692, 1.853, 5.254], [7.331, 1.683, 12.513], [1.739, 4.452, 9.253], [9.042, 3.619, 7.837], [3.614, 4.779, 5.354], [7.008, 1.477, 5.054], [6.239, 3.782, 10.974], [8.846, 6.849, 5.312], [0.239, 3.024, 10.88], [6.636, 4.343, 18.81], [8.65, 8.45, 7.463], [5.913, 5.393, 8.571], [3.874, 1.566, 9.032], [6.866, 9.299, 12.422], [3.999, 4.693, 16.911], [7.055, 3.282, 12.301], [5.354, 4.327, 9.721], [9.38, 9.345, 13.534], [4.806, 2.922, 9.068], [7.038, 2.917, 5.824], [7.529, 9.385, 9.841], [1.665, 5.462, 6.928], [6.345, 3.791, 13.69], [0.671, 6.095, 24.539], [10.294, 5.244, 13.554], [2.778, 4.374, 20.439], [8.311, 7.836, 22.53], [5.591, 0.841, 22.726], [4.232, 2.709, 20.762], [8.356, 2.585, 24.485], [1.7, 6.158, 20.78], [0.666, 2.595, 24.544], [5.381, 9.622, 19.256], [2.84, 7.822, 20.403], [0.21, 6.09, 19.342], [5.482, 6.206, 19.112], [0.664, 9.598, 24.546], [7.063, 4.336, 24.112], [7.989, 7.885, 20.48], [1.976, 8.831, 15.231], [1.107, 2.697, 17.03], [2.597, 5.53, 16.897], [6.934, 6.122, 20.579], [8.311, 4.334, 22.527], [8.355, 9.582, 24.491], [5.59, 4.341, 22.722], [1.813, 7.846, 24.116], [0.341, 0.843, 22.728], [2.667, 0.823, 20.423], [3.061, 7.852, 22.53], [4.068, 0.787, 18.973], [6.906, 2.842, 16.549], [8.311, 0.833, 22.532], [5.59, 7.844, 22.724], [6.862, 2.467, 20.424], [5.279, 2.594, 19.0], [0.338, 7.846, 22.73], [4.475, 2.592, 23.011], [7.062, 7.837, 24.115], [10.575, 9.128, 17.079], [4.052, 4.52, 18.816], [1.811, 0.846, 24.12], [8.36, 6.08, 24.485], [9.726, 2.59, 23.014], [6.482, 0.799, 18.48], [5.914, 2.589, 24.539], [3.107, 9.597, 24.49], [1.708, 2.601, 20.586], [1.684, 9.498, 20.602], [7.951, 4.261, 20.452], [0.198, 9.516, 19.124], [0.319, 2.689, 18.899], [9.412, 2.491, 20.707], [8.921, 0.06, 18.652], [8.091, 0.811, 20.355], [3.062, 4.344, 22.526], [3.112, 6.096, 24.48], [3.109, 2.599, 24.488], [9.728, 6.09, 23.013], [8.03, 9.416, 16.107], [9.459, 9.585, 20.892], [1.306, 4.438, 19.029], [9.724, 9.593, 23.017], [7.06, 0.836, 24.117], [4.201, 9.577, 20.897], [5.918, 6.09, 24.536], [4.479, 6.093, 23.008], [9.426, 6.108, 20.937], [0.34, 4.341, 22.728], [1.487, 7.714, 18.728], [6.85, 9.658, 20.644], [1.816, 4.344, 24.114], [4.474, 9.593, 23.015], [5.913, 9.589, 24.543], [3.061, 0.85, 22.533], [9.267, 4.52, 18.948], [3.307, 8.111, 13.842], [8.708, 7.792, 17.015], [9.286, 6.96, 13.511], [7.871, 0.911, 16.888], [4.235, 7.937, 18.903], [6.472, 0.811, 15.125], [10.039, 7.59, 15.26], [3.419, 6.693, 12.32], [1.11, 0.798, 18.979], [5.21, 5.843, 17.095], [4.385, 3.031, 17.016], [4.966, 7.677, 14.774], [2.499, 3.989, 11.658], [1.627, 3.242, 13.966], [4.249, 6.12, 20.826], [7.686, 0.098, 13.67], [0.436, 7.104, 12.088], [4.466, 4.596, 15.209], [9.351, 7.784, 19.008], [0.159, 2.656, 15.391], [5.34, 2.614, 15.118], [1.652, 5.258, 13.009], [6.765, 7.946, 18.698], [5.994, 6.038, 15.028], [3.824, 1.725, 14.184], [7.626, 6.171, 16.425], [1.415, 7.072, 16.442], [1.257, 0.869, 14.484], [2.153, 6.465, 14.518], [10.302, 6.214, 17.272], [9.104, 2.357, 17.688], [9.296, 1.013, 15.232], [7.403, 6.513, 13.712], [8.245, 4.242, 17.122], [0.074, 9.75, 15.106]]}, "run_times": ["melt and quench of 2 cells with the learned potential PET-MAD, 64 runs (180 atoms): 3,702 to 5,894 s each on 4 vCPUs (AMD EPYC, Intel Xeon).", "r²SCAN relaxation, 128 runs (180 atoms): 91 to 1,520 s each on 16 vCPUs (AMD EPYC, Intel Xeon).", "HSE06 single point, 4 runs (180 atoms): 464 to 622 s each on 16 vCPUs (AMD EPYC)."]}